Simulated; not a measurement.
{"formula": "Y4IrGe8", "space_group": "Pmm2", "property": "electric field gradients and quadrupole couplings", "method": {"name": "r²SCAN", "program": "dft", "known_error": "In our tests on 74 crystals, 83 quadrupole couplings of various elements lay typically 10% from the measured ones, and within 25% four times in five, though small ones can be far off."}, "notes": ["Spin–orbit coupling is left out, which can move the gradients at and beside Ir. In our tests it moved some heavy elements' by next to nothing, and Bi's in Bi₂Se₃ by over half."], "caution": "Some of these results are doubtful; see the notes after them.", "structure": {"cell": {"a": 3.997, "b": 4.118, "c": 16.462}, "sites": [["Y", "1a", 0, 0, 0], ["Y", "1b", 0, 0.5, 0.4916], ["Y", "1c", 0.5, 0, 0.2094], ["Y", "1d", 0.5, 0.5, 0.7045], ["Ir", "1a", 0, 0, 0.7854], ["Ge", "1a", 0, 0, 0.3528], ["Ge", "1a", 0, 0, 0.6391], ["Ge", "1b", 0, 0.5, 0.1554], ["Ge", "1b", 0, 0.5, 0.8678], ["Ge", "1c", 0.5, 0, 0.5441], ["Ge", "1c", 0.5, 0, 0.869], ["Ge", "1d", 0.5, 0.5, 0.058], ["Ge", "1d", 0.5, 0.5, 0.3481]], "relaxed_in": "r²SCAN", "starting_structure": "a calculated one from the Alexandria database"}, "values": {"sites": null}, "ground_state": {"method": "r²SCAN", "program": "dft", "energy_above_hull_meV_per_atom": 76, "magnetic_order": "none"}, "notes_on_the_results": {"notes": ["The gradients are for atoms at rest. Vzz is the tensor's principal value of largest size, in 10²¹ V/m², and η its asymmetry. C_Q is the size of eQVzz/h, for ¹⁹¹Ir, which has spin 3/2 and Q = +816 mb (Stone, IAEA, INDC(NDS)-0833, 2021). A site's number counts its element's sites in the structure's order. None is given as a value, since a gradient at Ir didn't settle.", "The gradient at Ir didn't settle, since its Vzz of about −0.87 changes by 0.46 on a coarser mesh of k-points.", "Vzz at other sites: Y1 −2.94, Y2 +1.49 (with η = 0.89, so of unsure sign), Y3 −1.35, Y4 +4.04, Ge1 −15.5, Ge2 +4.41, Ge3 −10.2, Ge4 +15.7, Ge5 −11.2, Ge6 +18.8, Ge7 −9.02 (with η = 0.86, so of unsure sign), Ge8 −17.6.", "At another element's site that isn't called unsure, a coarser mesh of k-points may change the gradient by up to a quarter, or by 0.04 × 10²¹ V/m² where it is small."]}, "run_times": {"this_property": ["r²SCAN single point with electric field gradients, 2 runs (13 atoms, 800 eV cutoff): 75 s (324 k-points) and 2.6 min (720 k-points) on 16 vCPUs (Intel Xeon)."]}}